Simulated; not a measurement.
{"formula": "FeSbSe", "space_group": "P2_1/c", "property": "elastic stiffness", "method": {"name": "r²SCAN, from the stresses under strains of about 1% with the atoms relaxed, at 0 K", "program": "dft", "known_error": "In our tests of r²SCAN on semiconductors and insulators without moments, the bulk modulus was typically 6% from the measured one (167 crystals), and the shear modulus 4%, mostly too high (57)."}, "notes": ["The constants are the independent ones, in Voigt's notation, with x along a and y in the plane of a and b.", "The first three moduli are a polycrystal's, as Hill's means of Reuss's and Voigt's bounds, and they give the sound speeds and the Debye temperature. The hydrostatic bulk modulus is a single crystal's, in the limit of zero pressure. The minimum conductivity is Cahill's estimate of what vibrations alone would carry in the same solid fully disordered, at high temperature, and isn't the crystal's.", "An elastically stable crystal can still have unstable vibrations.", "The values leave out spin–orbit coupling."], "caution": "The crystal's structure or ground state is in some doubt; see the notes after the results.", "values": {"bulk_modulus_GPa": 117, "shear_modulus_GPa": 93.7, "young_modulus_GPa": 222, "poisson_ratio": 0.18, "elastically_stable": true, "elastic_constants_GPa": {"C11": 249, "C12": 53.3, "C13": 53.2, "C22": 270, "C23": 42.2, "C33": 246, "C44": 89.1, "C55": 79.4, "C66": 105, "C15": 9.4, "C25": -14.5, "C35": -18.6, "C46": -19.7}, "density_g_per_cm3": 7.9, "hydrostatic_bulk_modulus_GPa": 117, "bulk_modulus_bounds_GPa": [117, 118], "shear_modulus_bounds_GPa": [91.6, 95.8], "universal_anisotropy_index": 0.24, "bulk_over_shear_modulus": 1.25, "young_moduli_along_x_y_z_GPa": [227, 252, 226], "linear_compressibilities_along_x_y_z_per_TPa": [2.74, 2.73, 3.08], "longitudinal_sound_speed_km_per_s": 5.54, "transverse_sound_speed_km_per_s": 3.44, "mean_sound_speed_km_per_s": 3.8, "debye_temperature_K": 431, "minimum_lattice_thermal_conductivity_W_per_m_K": 1.0}, "measured": ["Measured: density 7.65 g/cm³ (arsenopyrite type, 298 K, X-ray density)."], "structure": {"cell": {"a": 6.205, "b": 6.099, "c": 6.211, "beta": 113.35}, "sites": [["Fe", "4e", 0.2096, 0.0089, 0.202], ["Sb", "4e", 0.3569, 0.638, 0.1248], ["Se", "4e", 0.1461, 0.1376, 0.8278]], "relaxed_in": "r²SCAN", "starting_structure": "a calculated one from the Materials Project"}, "ground_state": {"method": "r²SCAN", "program": "dft", "energy_above_hull_meV_per_atom": 137, "magnetic_order": "none"}, "notes_on_the_results": {"notes": ["The remaining notes are on the crystal's structure and ground state.", "Without spin–orbit coupling, a narrow gap in r²SCAN of a compound of Sb, Te, Hg or Tl can be too wide as well as too narrow."]}, "run_times": {"this_property": ["r²SCAN relaxation in a fixed cell for the elastic constants, 8 runs (12 atoms, 240 k-points): from 24 s (4 steps) to 45 s (5 steps) on 16 vCPUs (AMD EPYC), summing to 4.3 min."]}}